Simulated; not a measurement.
{"property": "capture of carriers at a defect's level", "host": "wurtzite GaN", "formula": "GaN", "space_group": "P6_3mc", "defect": "F on a site of N", "symbol": "F_N", "level": "(+2/+1)", "series": ["Capture at the levels of F_N in wurtzite GaN", "Capture at the (+2/+1) level of F_N in wurtzite GaN, alone and with a neighbouring defect", "Capture at the (+2/+1) level of defects on a site of N in wurtzite GaN", "Capture at the (+2/+1) level of F on an anion's site, in several hosts"], "method": "Every value is calculated by DFT, and not measured, in our plane-wave PAW DFT code. Each is under its method's name: the screened hybrid HSE06; DD-r²SCAN, which is r²SCAN with a share of 1/ε∞ = 0.184 of unscreened exact exchange; the middle-range hybrid HISS; or plain r²SCAN, whose gap is too narrow. The cell has 156 sites, on r²SCAN's lattice, with one mean-value k-point and smooth cutoffs centred on 510 eV (HSE06 and HISS) and 570 eV (DD-r²SCAN and r²SCAN). Each charge's start came from a search of many sites, shapes and spins in r²SCAN and HSE06, on an earlier build. HSE06 relaxed those starts. To find two states that a downhill path joins, one charge's structure is then given the other charge and relaxed. Each method relaxed both states at those spins, and followed each along the line through the minima, with closed shells kept unpolarised. Lower electronic states were searched for at both minima's structures, and not at the other points. The points take a looser SCF tolerance than the default, which moved a test's energy by under 0.2 meV. Where the carrier leaves its orbital on the defect, the difference of the two curves is extended as a straight line. Levels have Kumagai and Oba's correction (Phys. Rev. B 89, 195205), and count from that method's own band edges. The ions beyond the cell are added, as a second vibration that a point charge displaces, to the relaxation energies, Huang–Rhys factors, light, barriers and cross-sections. Cross-sections follow Alkauskas, Yan and Van de Walle (Phys. Rev. B 90, 075202), on each method's anharmonic curves. All take HSE06's electron–phonon coupling with the bands within 26 meV of the edge, uncorrected for the cell's charge, and a point charge's Sommerfeld factor at HSE06's harmonic mean mass. That analysis is by our own code. There is no spin–orbit coupling, dispersion term, vibrational entropy or narrowing of the gap by vibrations.", "lab_check": {"result": "This kind missed most of the marks that were set before it was compared with measurements. Only its levels passed. The figures are HSE06's, mostly for Si, Ge and GaN, and no gate oxide or silicon nitride was checked.", "levels": "Passed in HSE06 and DD-r²SCAN, and missed in the other two. 55 of 57 were found, and missed by 0.13 eV on average (10% of the gap), and by up to 0.67. DD-r²SCAN's missed by 0.13, HISS's by 0.18 and r²SCAN's by 0.28. Differences within a host missed by 0.14 eV, which is 90% of their mean size, though those over 0.2 eV had the right sign in 93% of pairs. The only three in oxides (Ga₂O₃ and ZnO) were all about 0.4 eV too shallow (34 to 71% of their depth). HSE06's gaps of GaN and AlN are 8% too narrow, and the other hybrids' 5 to 16% too wide. Oxides' gaps may be further off.", "relaxation_energies": "Missed. 20 were too large by 0.17 eV on average (53% of the measured mean), as an offset and not a factor, and the other hybrids' were larger still. In GaN about 0.07 eV of that comes from how the measured ones are defined. Changes within a host were good to 28%, and those over 0.1 eV had the right sign in 96% of pairs. Ten phonon energies were 37% too low, largely as they leave out the ions beyond the cell.", "light": "Missed. All 16 energies were too low, by 0.45 eV on average (17%; DD-r²SCAN's missed by 12% and HISS's by 11%) and by up to 1.3 in ZnO, though changes over 0.2 eV within a host all had the right sign. Ten widths in GaN were within 11% on average, but their order was unreliable.", "cross_sections": "Missed badly. 30 of 44 got a value. The 16 that release under three times their relaxation energy were off by a median factor of 10, and by up to 10⁵. The other 14 were off by a median factor of about 6,000, and by up to 10¹⁰ or more, nearly all too low, as were all 7 at attractive centres.", "barriers": "Missed. The cross-sections' own had a value for only 11, which missed by 0.02 eV on average, or as much as their size. Of the 16 classical barriers on the curves, 8 were under 0.1 eV, and the rest were 0.12 to 2.3 eV. So a high barrier or a small cross-section here doesn't show that the real capture is slow."}, "known_error": "A random sample, of 69 levels of 25 defects, was repeated in HSE06 in a cell about twice as large, at one k-point. In gaps over 2 eV the levels moved by 0.3% of the gap on average, the relaxation energies by 1.5% of their mean and the barriers by 5% of theirs. In narrower gaps those were 1.3%, 7% and 27%, the last mostly in a few cases. Cross-sections typically moved under twofold, but at worst by over 10⁵ (in Ge). By the later, fuller set of those repeats, about one in nine distances between the minima, and one in seven Huang–Rhys factors, moved by 10% or more. Searching 26 crossings in all coordinates changed their barriers by about 20% of their mean, and lowered 5 by over 0.1 eV. In a small cell, VASP's HSE06 repeated 172 sums of the two relaxation energies to 0.3% of their mean in the wider gaps, and to 0.5% in the narrower. In one more it ended in another electronic state, and was 55% higher. A barrier that rests on an extended curve is rough. Searching 61 defects again, with three times the random moves, found a lower state at 7 of their 183 stable charges (4%).", "definitions": "Q is the mass-weighted distance along the straight line from the higher charge's minimum (x = 0) to the lower's (x = 1). A charge's relaxation energy is its energy at the other's structure above its own minimum. Its phonon energy is from the cell's curvature along Q about that minimum, and its Huang–Rhys factor counts the phonons in its relaxation. A barrier on the curves is the least classical energy at which the two states meet, with the carrier at its band's edge. Tunnelling or a crossing off the line can make a real activation energy far lower, and a repulsive centre's field adds to it. Marcus's is (released − λ)²/4λ, for the mean relaxation energy λ, where the two are within twofold. A capture is inverted if it releases more than the final charge's relaxation energy. Light's energies are vertical ones, between the level and that band's edge. They're given where they lie in the gap and both charges keep the carrier on the defect, and don't show that it glows. A width is at half height, for a Gaussian. It takes one vibration along the line for all those in the cell, and so is narrower than they would give wherever soft and stiff ones both take part. A cross-section is for direct capture by many phonons alone, into one final structure, and is the coefficient over √(3kT/m), with the density-of-states mass. It leaves out capture through excited or hydrogen-like states, other vibrations, Auger capture and light, so a real one can be far larger. The carrier is taken to be in its band, though many oxides trap holes by themselves. A host's atom between the sites, with an empty site beside it, has sometimes just swung aside by about 1 Å, with its bonds whole. A small v is a vacancy.", "notes_with_values_in_HSE06_unless_they_name_another_method": ["Some of these results are doubtful; see the notes after them."], "band_gap_eV": {"HSE06": 3.21, "DD-r²SCAN": 3.69, "HISS": 4.06, "r²SCAN": 2.36}, "level_above_valence_band_eV": {"HSE06": 2.9, "DD-r²SCAN": 3.11, "HISS": 3.39, "r²SCAN": 2.29}, "distance_between_the_minima_u½Å": {"HSE06": 3.25, "DD-r²SCAN": 3.39, "HISS": 3.39, "r²SCAN": 3.25}, "longest_move_of_an_atom_Å": {"HSE06": 0.63, "DD-r²SCAN": 0.67, "HISS": 0.67, "r²SCAN": 0.63}, "part_of_each_relaxation_energy_from_ions_beyond_the_cell_eV": 0.14, "states": [{"charge": 2, "net_spin_μB": 0, "structure_in_HSE06": "One F lies on a 4-fold site of N, with 4 Ga at 2.20 to 2.31 Å.", "relaxation_energy_eV": {"HSE06": 1.23, "DD-r²SCAN": 1.32, "HISS": 1.38, "r²SCAN": 1.18}, "phonon_energy_meV": {"HSE06": 31, "DD-r²SCAN": 31, "HISS": 31, "r²SCAN": 30}, "Huang_Rhys_factor": {"HSE06": 37.0, "DD-r²SCAN": 40.0, "HISS": 41.0, "r²SCAN": 35.0}}, {"charge": 1, "net_spin_μB": 1, "structure_in_HSE06": "One F lies 0.62 Å from a 4-fold site of N, with 3 Ga at 2.05 to 2.06 Å.", "relaxation_is_a_rough_one_from_an_extended_curve_in": "HSE06, DD-r²SCAN, HISS and r²SCAN", "relaxation_energy_eV": {"HSE06": 0.81, "DD-r²SCAN": 1.02, "HISS": 1.16, "r²SCAN": 0.89}, "phonon_energy_meV": {"HSE06": 27, "DD-r²SCAN": 30, "HISS": 31, "r²SCAN": 26}, "Huang_Rhys_factor": {"HSE06": 26.0, "DD-r²SCAN": 31.0, "HISS": 35.0, "r²SCAN": 30.0}}], "electron_capture": {"reaction": "F_N(+2) + e⁻ → F_N(+1)", "centre": "attractive", "energy_released_eV": {"HSE06": 0.31, "DD-r²SCAN": 0.58, "HISS": 0.66, "r²SCAN": 0.07}, "barrier_rests_on_an_extended_curve_in": "HSE06, DD-r²SCAN, HISS and r²SCAN", "barrier_on_the_curves_eV": {"HSE06": 0.09, "DD-r²SCAN": 0.06, "HISS": 0.06}, "Marcus's_barrier_eV": {"HSE06": 0.12, "DD-r²SCAN": 0.07, "HISS": 0.07, "r²SCAN": 0.22}, "absorbed_light_that_frees_the_carrier_eV": {"HSE06": 1.53, "DD-r²SCAN": 1.9, "HISS": 2.05, "r²SCAN": 1.25}, "doubts_on_the_cross_section": "A value over 2.1e-13 cm² passes what s-wave scattering allows at 300 K, so it only shows that the capture is very fast.", "direct_multiphonon_cross_section_at_300_K_cm²": {"HSE06": 3.3e-13, "DD-r²SCAN": 1.4e-12, "HISS": 1e-12, "r²SCAN": 3.1e-15}, "its_range_among_the_hybrids_in_decades": 0.6, "in_HSE06": {"coupling_eV_per_u½Å": 0.26, "coupling_taken_at": "F_N(+1)", "Sommerfeld_factor_at_300_K": 15.0, "coefficient_at_300_K_cm³_per_s": 8.7e-06, "cross_section_cm²": {"150 K": 1.4e-13, "450 K": 4.6e-13}, "its_activation_energy_near_300_K_eV": 0.03}}, "hole_capture": {"reaction": "F_N(+1) + h⁺ → F_N(+2)", "centre": "repulsive", "energy_released_eV": {"HSE06": 2.9, "DD-r²SCAN": 3.11, "HISS": 3.39, "r²SCAN": 2.29}, "Marcus's_barrier_eV": {"HSE06": 0.87, "DD-r²SCAN": 0.8, "HISS": 0.88, "r²SCAN": 0.38}, "emitted_light_eV": {"HSE06": 1.68, "DD-r²SCAN": 1.79, "HISS": 2.01, "r²SCAN": 1.12}, "its_width_at_0_K_eV": {"HSE06": 0.5, "DD-r²SCAN": 0.49, "HISS": 0.51, "r²SCAN": 0.48}, "direct_multiphonon_cross_section_at_300_K_cm²": {"HSE06": "under 1e-24", "DD-r²SCAN": "under 1e-24", "HISS": "under 1e-24", "r²SCAN": 1.8e-21}, "in_HSE06": {"coupling_eV_per_u½Å": 0.019, "coupling_taken_at": "F_N(+1)", "Sommerfeld_factor_at_300_K": 0.0056}}, "agreement_between_methods": {"the_level_lies": {"in the gap's upper half": "HSE06, DD-r²SCAN, HISS and r²SCAN"}, "the_lower_barrier_on_the_curves_is": {"the electron's": "HSE06, DD-r²SCAN, HISS and r²SCAN"}, "the_electron's_capture_is": {"not inverted": "HSE06, DD-r²SCAN, HISS and r²SCAN"}, "the_hole's_capture_is": {"inverted": "HSE06, DD-r²SCAN, HISS and r²SCAN"}, "range_of_λ_among_the_hybrids_as_percent_of_its_mean": 22}, "atoms_in_HSE06": {"orbital_that_takes_the_carrier": "By Löwdin's projections at x = 0.5 and one k-point, which can make like atoms differ, it has 24% on Ga3 (mostly p), 6% on Ga2 (mostly p) and 6% on Ga1 (mostly p), and 15% on the half of the atoms that is furthest from the defect.", "bonds_and_near_distances_that_change_most_Å_from_+2_to_+1": ["Ga3–F1 2.199 → 2.668", "Ga4–F1 2.308 → 2.049", "Ga1–F1 2.198 → 2.058", "Ga2–F1 2.199 → 2.064", "Ga3–N3 1.881 → 1.946", "Ga3–N2 1.882 → 1.946"], "columns": "atom | place at x = 0, in Å from the defect's middle | move to x = 1, in Å | moments at x = 0 and 1, in μB | Bader charges likewise", "nearest_atoms": ["F1 | 0.00 0.00 0.00 | -0.48 0.29 -0.29 | 0.00 0.09 | -0.84 -0.88", "Ga1 | 0.00 2.09 0.69 | -0.01 -0.04 -0.02 | 0.00 0.05 | 1.70 1.69", "Ga2 | -1.81 -1.04 0.69 | 0.04 0.03 -0.02 | 0.00 0.05 | 1.70 1.69", "Ga3 | 1.81 -1.04 0.69 | -0.14 0.07 -0.02 | 0.00 0.33 | 1.70 1.26", "Ga4 | 0.00 0.00 -2.31 | -0.01 0.01 0.05 | 0.00 0.03 | 1.69 1.72", "N1 | 1.59 -0.92 2.57 | 0.04 -0.02 0.05 | 0.00 0.07 | -1.67 -1.68", "N2 | 1.59 -2.76 -0.03 | 0.03 -0.02 0.01 | 0.00 0.06 | -1.67 -1.68", "N3 | 3.19 0.01 -0.03 | 0.03 -0.02 0.01 | 0.00 0.05 | -1.67 -1.68"]}, "curves_in_HSE06": {"columns": "x | Q in u½Å | the cell's energy in eV above its own minimum, of F_N(+2) | of F_N(+1). Brackets mark a point that the curve leaves out, as one charge's electrons are changing their state there or before it, and a dash one that wasn't obtained.", "points": ["-1.23 | -4.00 | 2.694 | (2.925)", "-0.98 | -3.17 | 1.469 | (1.746)", "-0.68 | -2.22 | 0.638 | (0.951)", "-0.35 | -1.13 | 0.152 | (0.479)", "0.00 | 0.00 | 0.000 | (0.292)", "0.17 | 0.54 | 0.032 | (0.263)", "0.50 | 1.62 | 0.283 | 0.167", "0.67 | 2.16 | 0.496 | 0.088", "0.83 | 2.71 | 0.763 | 0.024", "1.00 | 3.25 | 1.082 | 0.000", "1.41 | 4.56 | 2.057 | 0.170", "1.75 | 5.70 | 3.105 | 0.610", "2.13 | 6.92 | 4.436 | 1.402", "2.53 | 8.21 | 6.027 | 2.586"]}, "host_crystal": {"primitive_cell_Å": ["3.1839 0.0000 0.0000", "-1.5920 2.7574 0.0000", "0.0000 0.0000 5.1846"], "supercell_matrix": [[3, -1, 1], [-2, -3, 2], [1, -2, -2]], "nearest_image_Å": 12.6, "means_over_directions_in_r²SCAN": {"optical_permittivity": 5.43, "static_permittivity": 9.95, "mean_longitudinal_optical_phonon_meV": 91}, "masses_of_one_band_and_valley_in_HSE06": {"electron": {"density_of_states": 0.2, "harmonic_mean": 0.2}, "hole": {"density_of_states": 1.4, "harmonic_mean": 0.51}}}, "notes_on_the_results": {"notes_with_values_in_HSE06_unless_they_name_another_method": ["F_N(+1) is never the lowest charge (a negative U), by at least 0.21 eV: +2 and 0 are equal at 2.70 eV from the valence band's edge.", "In HSE06, DD-r²SCAN, HISS and r²SCAN an atom moves by over 0.6 Å, so one straight vibration describes the change only roughly."]}, "run_times": ["HSE06 relaxation and search for lower electronic states in our DFT code, 3 runs (156 atoms): 20 to 27 s each on one H200.", "HSE06 in our DFT code: both charges' relaxations, the points of both curves, and the searches for lower electronic states (156 atoms): 172 s on one H200.", "HSE06 relaxation of the perfect supercell, and band edges in the primitive cell, in our DFT code (156 atoms): 16 s on one H200.", "HSE06 electron–phonon couplings with the band edges in our DFT code (156 atoms): 94 s on one H200.", "DD-r²SCAN in our DFT code: both charges' relaxations, the points of both curves, and the searches for lower electronic states (156 atoms): 243 s on one H200.", "DD-r²SCAN relaxation of the perfect supercell, and band edges in the primitive cell, in our DFT code (156 atoms): 23 s on one H200.", "HISS in our DFT code: both charges' relaxations, the points of both curves, and the searches for lower electronic states (156 atoms): 218 s on one H200.", "HISS relaxation of the perfect supercell, and band edges in the primitive cell, in our DFT code (156 atoms): 27 s on one H200.", "r²SCAN in our DFT code: both charges' relaxations, the points of both curves, and the searches for lower electronic states (156 atoms): 755 s on 32 vCPUs (AMD EPYC).", "r²SCAN relaxation of the perfect supercell, and band edges in the primitive cell, in our DFT code (156 atoms): 24 s on 32 vCPUs (AMD EPYC)."]}